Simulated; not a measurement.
{"formula": "BaSrCuZn", "space_group": "R3m", "property": "optical response and colour of a metal", "method": {"name": "r²SCAN+rVV10", "program": "dft", "known_error": "In our tests on 21 metals, its reflectance near 633 nm missed the measured one by 4 percentage points in the median, but by 19 to 28 in copper, TiN and AuAl₂, and in an earlier test by 38 in VN."}, "notes": ["The spectrum is that of independent particles, without local fields or spin–orbit coupling. The free electrons' damping isn't calculated, but taken as 0.1 eV. The transitions between bands are smeared by 0.1 eV, and their lifetimes, which would smooth peaks and dips, are left out.", "A reflectance is a flat surface's at normal incidence, and the colour is that of its mirror reflection in daylight. They and ε are means over polarisations. The film is free-standing and has that mean ε, and the sunlight is AM1.5G. The sphere is far smaller than the wavelength, and a value for a range is a mean over photon energy. The dip is the lowest clear local minimum from 390 to 750 nm, and its place is only rough.", "r²SCAN+rVV10 puts the filled d bands of Cu too high, so any transitions from them begin too low, in a true metal by some tenths of an eV. Local fields would change ε most for light polarised perpendicular to its layers.", "The lowest plasmon is taken as the first energy at which ε₁ rises through zero with an ε₂ under 2, or under 5 if that zero is sharp. The strongest peak of energy loss can lie far higher."], "structure": {"cell": {"a": 4.414, "c": 24.538}, "sites": [["Ba", "3a", 0, 0, 0], ["Sr", "3a", 0, 0, 0.1708], ["Cu", "3a", 0, 0, 0.4227], ["Zn", "3a", 0, 0, 0.7561]], "relaxed_in": "r²SCAN+rVV10", "starting_structure": "a calculated one from the Alexandria database"}, "values": {"unscreened_plasma_energy_of_free_electrons_eV": 3.6, "least_unscreened_plasma_energy_over_polarisations_eV": 3.26, "polarisation_of_plasmon_and_onset": "across c", "lowest_plasmon_eV": 6.74, "interband_onset_eV": null, "reflectance_percent": {"450 nm": 63, "550 nm": 68, "633 nm": 74, "650 nm": 73}, "permittivity_at_633_nm": {"ε1": -12, "ε2": 7.0}, "dip_in_reflectance": {"wavelength_nm": 720, "reflectance_percent": 68}, "interband_ε2": {"0.5 eV": 55, "0.75 eV": 44, "1 eV": 35, "1.25 eV": 27, "1.5 eV": 16, "2 eV": 6.2, "3 eV": 2.6, "5 eV": 2.2}, "plasmonic_quality_−ε1/ε2_at_633_nm": 1.7, "colour_CIELAB": {"L*": 86, "a*": 0, "b*": 5, "C*": 5}, "sunlight_absorbed_by_an_opaque_piece_percent": 32, "daylight_through_a_10_nm_film_percent": 50, "width_of_hyperbolic_range_eV": 0.0, "absorption_of_a_small_sphere_in_water_um2_per_um3": {"400 to 700 nm": 49, "700 to 1350 nm": 5.9}, "mean_interband_ε2_from_800_to_2500_nm": 35}, "ground_state": {"method": "r²SCAN+rVV10", "program": "dft", "energy_above_hull_meV_per_atom": 20, "magnetic_order": "none"}, "notes_on_the_results": {"notes": ["The free electrons' plasma energy is 3.60 eV (3.8 across c and 3.3 along c). The plasmon is given for light polarised across c, where the crystal conducts best. With the transitions between bands, the lowest plasmon lies at 6.74 eV, where that polarisation's ε₁ rises through zero and ε₂, with the free electrons' part, is 1.3. By axis, the lowest plasmons are: 6.74 eV across c and 4.26 eV (a zero at 3.53 eV is too damped) along c.", "Up to 8 eV, the mean ε₂ of the transitions between bands has local peaks of 3.6 at 3.4 eV and 2.6 at 5.2 eV. For light polarised across c, the ε₂ of the transitions between bands is already over 1 at 0.3 eV, the lowest energy that is looked at, so no onset is given. A clear window, in which it stays under 1 just above the plasmon, is looked for only where the plasmon lies under 5 eV.", "At 633 nm, by axis, ε is −15 + 7.2i across c and −5.4 + 6.6i along c. Depending on the polarisation, it reflects 81% across c and 58% along c, a contrast of 23 points.", "Between 0.5 and 5 eV, a small sphere of it in water absorbs with its most prominent peak at 4.18 eV, where its cross-section for each volume is 119 μm² per μm³ and ε is −2.0 + 2.1i for the polarisation that absorbs most. The sphere's plasmon needs ε₁ near −3.5 and a small ε₂.", "From 4.65 eV to 5.14 eV, ε₁ is negative for one polarisation and positive for another, and that is the widest of several such stretches. But to count as hyperbolic it has to be larger in size than ε₂ in both, and no such range is 0.05 eV wide. Within that stretch it comes nearest at 4.83 eV, where ε is −0.58 + 1.6i across c and 0.96 + 2.6i along c."]}, "run_times": {"this_property": ["r²SCAN+rVV10 single point with independent-particle optics (4 atoms, 500 k-points, 74 bands, k·p interpolation between the k-points): 64 s on 4 vCPUs (AMD EPYC)."]}}